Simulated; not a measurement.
{"material": "amorphous SiO₂/largely crystalline HfO₂ with an oxide layer of 75% Sm and 25% Ta", "family": "dipole layers between amorphous silica and largely crystalline hafnia", "design": {"dopant": "Sm", "codopant": "Ta", "share": 25}, "added_cations_1e14_per_cm2": {"Sm": 5.44, "Ta": 1.81}, "method": "Learned potentials made this structure. NEP89 quenched the two films, and PET-MAD relaxed them, and then, with every mass set to 25 u, melted the middle of the stack at 5000 K, held it at 3200 K for 4.5 ps, cooled it to 1400 K in 9 ps and then to 100 K, and relaxed it. r²SCAN in our DFT code at 500 eV (PAW, Γ point, dipole correction) then relaxed it for up to 12 steps, towards 0.12 eV/Å. Atoms tagged 0 stayed where the potentials put them, and those tagged 2 moved as one body. The undoped stacks' and crystalline oxides' values were calculated beforehand in our DFT code, with the same PAW files. A threshold shift is the vacuum step of a blank, which is the same stack with a layer of HfO₂, less this stack's. The learned potential is poor for open 4f shells, so it melted Y in place of Sm, and only the DFT relaxation tells the two apart. There Sm is trivalent, with its 4f electrons held in the core, so their levels are left out of the gap.", "check_against_measurements": "This method missed its check: for six elements, differences between mean shifts were 0.32 V off, where 0.25 was allowed and predicting no change gives 0.44. That supports a large change's direction, and not its size. The other quantities are unchecked. No measured shift was compared for Sm.", "limits": "There is no silicon channel, gate metal or fixed charge, and the layer was put at the interface by hand. The potentials have no explicit long-range electrostatics. PET-MAD's energies favour large dipoles more than r²SCAN's do, so it probably exaggerates differences between layers. The slab's free faces can set its gap. The melt's height is fixed by an assumed volume for each oxide, which the added thickness mostly repeats.", "note": "This is one small glass. Its step scatters from glass to glass by 0.6 to 1.2 V, depending on the layer, so only the mean of many is a prediction. A state's shares are as our DFT code divides it among the atoms, and another division would give other shares.", "caution": "Some of these results are doubtful; see the notes after them.", "zero_of_the_shifts": "The blank only adds HfO₂ to HfO₂, which should shift nothing, yet its vacuum step lies 0.26 ± 0.05 V from that of the stack with no layer, for an unknown cause. So the zero of these shifts is unsure by about that much, and those from the blank were mostly more negative than the measured ones.", "threshold_shift_of_all_cells_V": {"mean": -0.351, "standard_error": 0.07, "cells": 128, "mean_from_the_stack_with_no_layer": -0.087}, "r2SCAN": {"vacuum_step_hafnia_less_silica_eV": -1.688, "slab_gap_eV": 3.935, "highest_filled_state_shares": {"O": 0.95, "Si": 0.0, "Hf": 0.04, "Sm": 0.01, "Ta": 0.0}, "lowest_empty_state_shares": {"O": 0.38, "Si": 0.0, "Hf": 0.62, "Sm": 0.0, "Ta": 0.0}, "threshold_shift_V": -0.089, "largest_force_left_eV_per_angstrom": 0.118, "dopants": {"Sm": {"effective_coordination_number": 5.99, "oxygen_bond_angstrom": 2.366, "share_of_its_oxygens_on_Si": 0.54, "share_of_its_oxygens_on_Hf": 0.5}, "Ta": {"effective_coordination_number": 5.25, "oxygen_bond_angstrom": 1.936, "share_of_its_oxygens_on_Si": 0.45, "share_of_its_oxygens_on_Hf": 0.36}}, "Si_O_Si_bridges": 40, "oxygens_on_one_Si": 16, "O_O_bonds": 0}, "structure_from_the_learned_potentials": {"cell_angstrom": [10.5, 10.5, 30.0], "elements": "O O Si O Si Si Si O O O O Si O O O O O O O Si O Si O Si O Si Si O O Si O Si O O O O O Si O O Si O Si Si O O Si O O O O Si Si O O O Si O Si O O O O O O O O Si O Si Si O O O O O Hf O O Hf Hf Hf O O Hf O O O O O Hf O O Hf Hf Hf Hf O O O O O Hf O Hf O O O Hf O O O O O O O Hf Hf Hf Hf Hf O Hf Hf O O O O O O Hf O O Hf O O O Hf O O Hf O O O O O Sm Sm O O O O Ta O Sm O Ta O Sm O O Sm O O O Sm", "tags": "1010111001001001011010101001001001000011101110100000010011100111011000101121211111112112222112121211112112212112222211111121211111112111122111111111111111111111111111", "positions_angstrom": [[3.852, 1.606, 10.216], [4.858, 1.587, 7.756], [4.882, 6.757, 9.663], [4.294, 5.002, 6.835], [1.47, 0.656, 15.322], [4.069, 2.095, 11.776], [1.335, 6.747, 13.675], [9.667, 4.363, 6.239], [8.791, 8.791, 8.382], [1.88, 8.235, 13.947], [9.619, 6.216, 7.902], [8.195, 3.984, 6.86], [3.953, 5.748, 10.529], [8.882, 0.385, 5.288], [7.023, 5.058, 6.504], [9.962, 3.193, 10.138], [2.601, 3.229, 6.023], [5.748, 0.523, 15.12], [7.508, 3.065, 11.093], [2.325, 1.642, 6.124], [10.225, 6.914, 13.283], [7.65, 1.052, 6.134], [8.078, 0.626, 13.858], [9.894, 7.629, 8.639], [7.608, 7.472, 12.295], [5.708, 5.776, 7.091], [1.197, 8.036, 6.363], [1.14, 10.169, 11.214], [0.794, 8.129, 7.96], [0.125, 5.529, 6.808], [5.967, 9.49, 12.972], [8.999, 10.402, 8.388], [2.305, 1.253, 7.727], [2.379, 5.984, 12.682], [0.942, 1.291, 5.381], [7.701, 0.554, 7.686], [5.988, 5.991, 8.679], [3.509, 1.893, 8.634], [0.966, 2.256, 11.992], [5.556, 7.806, 10.723], [2.876, 5.018, 11.476], [0.524, 9.231, 5.51], [6.072, 7.968, 12.269], [6.819, 10.211, 14.229], [3.004, 0.169, 15.272], [8.339, 3.732, 8.456], [0.366, 3.6, 11.377], [3.242, 3.494, 8.643], [4.696, 9.592, 7.2], [5.389, 7.23, 6.43], [7.774, 2.646, 6.081], [4.857, 0.524, 6.498], [4.173, 8.086, 7.107], [8.529, 5.415, 10.552], [3.883, 7.493, 8.601], [3.593, 0.827, 5.515], [8.457, 3.804, 10.056], [1.329, 5.873, 15.056], [10.145, 9.502, 10.906], [1.544, 5.079, 7.468], [6.196, 0.616, 5.6], [1.534, 2.215, 15.674], [3.08, 1.023, 12.589], [10.2, 7.959, 10.244], [0.556, 6.672, 5.742], [9.391, 0.114, 9.943], [1.498, 4.587, 10.766], [10.387, 0.167, 5.868], [2.803, 8.039, 6.247], [2.924, 4.26, 7.238], [1.478, 0.785, 12.332], [10.269, 0.291, 7.478], [5.087, 2.666, 21.379], [8.422, 0.544, 21.558], [6.151, 4.413, 22.889], [7.451, 8.97, 15.143], [1.876, 6.159, 23.865], [5.118, 6.177, 21.362], [2.668, 9.611, 22.008], [1.996, 6.05, 19.754], [5.478, 5.681, 19.298], [0.435, 8.736, 17.647], [10.275, 10.099, 19.0], [8.414, 7.942, 21.945], [9.561, 0.91, 23.643], [3.114, 1.1, 20.258], [0.571, 4.6, 20.315], [6.15, 0.912, 22.896], [8.347, 2.66, 23.99], [3.206, 7.911, 23.827], [7.039, 6.165, 22.27], [10.037, 2.484, 19.105], [7.327, 5.63, 20.214], [1.876, 9.656, 23.869], [4.163, 7.946, 22.003], [7.04, 2.661, 22.271], [1.381, 2.585, 20.289], [8.345, 6.154, 23.986], [7.626, 9.86, 18.25], [1.41, 5.252, 17.75], [5.568, 0.991, 19.239], [3.604, 6.229, 18.267], [9.563, 4.411, 23.63], [5.898, 7.479, 18.557], [7.529, 3.835, 16.764], [3.202, 0.908, 23.816], [0.125, 2.652, 22.927], [5.261, 9.25, 16.908], [7.04, 9.662, 22.274], [8.564, 4.443, 21.969], [2.628, 6.138, 21.916], [8.345, 9.656, 23.996], [0.124, 6.158, 22.93], [0.124, 9.656, 22.938], [6.149, 7.912, 22.897], [0.836, 4.406, 24.703], [4.144, 4.405, 22.06], [4.184, 0.871, 21.98], [6.129, 0.591, 17.414], [8.975, 4.267, 19.932], [4.271, 2.538, 18.973], [9.288, 7.967, 16.888], [9.562, 7.911, 23.639], [7.263, 8.028, 17.066], [3.204, 4.412, 23.815], [2.433, 9.782, 18.367], [0.658, 0.895, 20.936], [0.911, 7.727, 19.475], [6.972, 6.057, 16.397], [2.228, 2.732, 18.523], [3.847, 8.312, 18.047], [5.153, 9.663, 21.416], [0.836, 0.911, 24.712], [8.687, 0.902, 19.368], [5.761, 3.99, 18.341], [4.201, 7.038, 15.847], [8.9, 4.663, 18.021], [1.875, 2.657, 23.863], [0.835, 7.905, 24.71], [4.556, 1.909, 17.099], [1.65, 9.86, 20.176], [3.675, 4.47, 20.036], [7.789, 2.661, 20.359], [2.586, 2.873, 22.012], [9.05, 3.415, 15.658], [0.821, 0.4, 13.786], [5.589, 5.581, 14.794], [7.474, 2.75, 13.267], [3.416, 7.95, 20.076], [3.548, 3.643, 12.038], [2.127, 7.828, 16.852], [3.684, 4.478, 15.627], [8.753, 5.92, 12.361], [0.422, 10.173, 16.105], [0.266, 3.405, 17.084], [5.374, 2.066, 12.712], [2.665, 5.869, 16.422], [7.719, 1.905, 17.64], [3.927, 8.819, 14.602], [7.478, 5.07, 13.369], [9.434, 9.416, 12.302], [9.693, 9.243, 14.316], [6.21, 3.442, 15.135], [5.107, 7.174, 13.293], [9.963, 4.326, 12.52], [4.169, 2.24, 15.045]]}, "structure_after_r2SCAN": {"cell_angstrom": [10.5, 10.5, 30.0], "elements": "O O Si O Si Si Si O O O O Si O O O O O O O Si O Si O Si O Si Si O O Si O Si O O O O O Si O O Si O Si Si O O Si O O O O Si Si O O O Si O Si O O O O O O O O Si O Si Si O O O O O Hf O O Hf Hf Hf O O Hf O O O O O Hf O O Hf Hf Hf Hf O O O O O Hf O Hf O O O Hf O O O O O O O Hf Hf Hf Hf Hf O Hf Hf O O O O O O Hf O O Hf O O O Hf O O Hf O O O O O Sm Sm O O O O Ta O Sm O Ta O Sm O O Sm O O O Sm", "tags": "1010111001001001011010101001001001000011101110100000010011100111011000101121211111112112222112121211112112212112222211111121211111112111122111111111111111111111111111", "positions_angstrom": [[3.822, 1.522, 10.193], [4.858, 1.587, 7.756], [4.857, 6.703, 9.64], [4.294, 5.002, 6.835], [1.472, 0.296, 15.274], [4.132, 1.932, 11.75], [1.348, 6.474, 13.644], [9.667, 4.363, 6.239], [8.791, 8.791, 8.382], [1.84, 7.956, 13.993], [9.619, 6.216, 7.902], [8.195, 3.984, 6.86], [3.96, 5.642, 10.477], [8.882, 0.385, 5.288], [7.023, 5.058, 6.504], [10.022, 3.042, 10.056], [2.601, 3.229, 6.023], [5.695, 0.099, 15.088], [7.599, 2.855, 11.068], [2.325, 1.642, 6.124], [10.26, 6.68, 13.21], [7.65, 1.052, 6.134], [8.115, 0.219, 14.015], [9.894, 7.629, 8.639], [7.659, 7.253, 12.27], [5.708, 5.776, 7.091], [1.197, 8.036, 6.363], [1.193, 9.99, 11.165], [0.794, 8.129, 7.96], [0.125, 5.529, 6.808], [6.01, 9.24, 12.909], [8.999, 10.402, 8.388], [2.305, 1.253, 7.727], [2.419, 5.799, 12.628], [0.942, 1.291, 5.381], [7.701, 0.554, 7.686], [5.988, 5.991, 8.679], [3.509, 1.893, 8.634], [0.927, 2.022, 11.982], [5.578, 7.72, 10.681], [2.948, 4.838, 11.435], [0.524, 9.231, 5.51], [6.123, 7.74, 12.208], [6.816, 9.834, 14.235], [2.991, -0.188, 15.275], [8.339, 3.732, 8.456], [0.413, 3.384, 11.326], [3.242, 3.494, 8.643], [4.696, 9.592, 7.2], [5.389, 7.23, 6.43], [7.774, 2.646, 6.081], [4.857, 0.524, 6.498], [4.173, 8.086, 7.107], [8.577, 5.241, 10.534], [3.883, 7.493, 8.601], [3.593, 0.827, 5.515], [8.505, 3.641, 10.038], [1.305, 5.507, 14.954], [10.155, 9.419, 10.869], [1.544, 5.079, 7.468], [6.196, 0.616, 5.6], [1.553, 1.868, 15.537], [3.098, 0.89, 12.581], [10.206, 7.88, 10.227], [0.556, 6.672, 5.742], [9.431, 0.081, 9.939], [1.592, 4.324, 10.744], [10.387, 0.167, 5.868], [2.803, 8.039, 6.247], [2.924, 4.26, 7.238], [1.507, 0.578, 12.312], [10.269, 0.291, 7.478], [5.062, 2.14, 21.296], [8.401, 0.043, 21.488], [6.131, 3.878, 22.784], [7.316, 8.501, 15.096], [1.856, 5.625, 23.761], [5.101, 5.651, 21.264], [2.662, 9.078, 21.916], [1.973, 5.56, 19.663], [5.461, 5.203, 19.202], [0.415, 8.304, 17.575], [10.243, 9.618, 18.946], [8.405, 7.414, 21.837], [9.541, 0.376, 23.539], [3.084, 0.597, 20.173], [0.543, 4.101, 20.221], [6.129, 0.378, 22.791], [8.327, 2.126, 23.885], [3.186, 7.376, 23.722], [7.019, 5.631, 22.166], [10.001, 1.982, 19.066], [7.314, 5.134, 20.122], [1.856, 9.122, 23.764], [4.141, 7.413, 21.907], [7.02, 2.127, 22.166], [1.342, 2.066, 20.221], [8.325, 5.62, 23.881], [7.595, 9.389, 18.192], [1.377, 4.828, 17.673], [5.533, 0.509, 19.167], [3.593, 5.74, 18.181], [9.543, 3.876, 23.526], [5.868, 7.025, 18.508], [7.452, 3.39, 16.705], [3.182, 0.374, 23.712], [0.105, 2.118, 22.822], [5.236, 8.809, 16.867], [7.02, 9.128, 22.169], [8.536, 3.911, 21.869], [2.608, 5.613, 21.823], [8.325, 9.122, 23.892], [0.104, 5.624, 22.825], [0.103, 9.122, 22.834], [6.129, 7.378, 22.793], [0.816, 3.871, 24.599], [4.126, 3.876, 21.963], [4.167, 0.335, 21.873], [6.088, 0.155, 17.34], [8.955, 3.754, 19.848], [4.225, 2.049, 18.894], [9.275, 7.579, 16.751], [9.541, 7.376, 23.534], [7.234, 7.599, 17.013], [3.184, 3.878, 23.711], [2.416, 9.295, 18.323], [0.646, 0.377, 20.902], [0.874, 7.243, 19.394], [6.951, 5.61, 16.393], [2.188, 2.231, 18.454], [3.838, 7.83, 17.979], [5.136, 9.126, 21.302], [0.816, 0.376, 24.608], [8.64, 0.409, 19.279], [5.765, 3.512, 18.258], [4.176, 6.643, 15.835], [8.863, 4.18, 17.942], [1.855, 2.123, 23.759], [0.815, 7.371, 24.606], [4.555, 1.487, 17.034], [1.609, 9.341, 20.116], [3.661, 3.964, 19.937], [7.744, 2.151, 20.262], [2.56, 2.363, 21.917], [8.928, 2.963, 15.49], [0.862, 0.084, 13.732], [5.572, 5.211, 14.669], [7.682, 2.431, 13.317], [3.377, 7.41, 19.993], [3.687, 3.508, 12.042], [2.094, 7.389, 16.813], [3.635, 4.1, 15.53], [8.78, 5.679, 12.339], [0.436, 9.843, 16.099], [0.215, 2.958, 16.99], [5.438, 1.786, 12.652], [2.625, 5.464, 16.348], [7.712, 1.43, 17.548], [4.014, 8.505, 14.578], [7.54, 4.816, 13.365], [9.416, 9.312, 12.24], [9.696, 8.861, 14.29], [6.204, 3.046, 15.082], [5.148, 6.889, 13.166], [10.014, 4.108, 12.472], [4.111, 1.885, 14.898]]}, "notes_on_the_results": {"known_limit": "Where our DFT code holds a lanthanide's 4f shell in the core, it uses pslibrary's PAW files with an added f projector. That projector was set by agreement with VASP, so a repeat in VASP isn't wholly independent. "}, "run_times": ["melt and quench of 2 cells with the learned potential PET-MAD, 64 runs (166 atoms): 3,091 to 5,809 s each on 4 vCPUs (AMD EPYC, Intel Xeon).", "r²SCAN relaxation in our DFT code, 128 runs (166 atoms): 147 to 1,119 s each on 16 vCPUs (AMD EPYC, Intel Xeon).", "HSE06 single point in our DFT code, 4 runs (166 atoms): 480 to 665 s each on 16 vCPUs (AMD EPYC)."]}